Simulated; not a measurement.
{"formula": "CsYP2Se5S2", "space_group": "C2", "property": "Bader charges", "method": {"name": "r²SCAN+rVV10, with Bader's analysis of the density", "program": "our DFT code", "known_error": "In our tests on over 100 crystals, our DFT code's and VASP's mean charges of an element differed by 0.01 e in the median, and by about 0.3 e at most, in perchlorates, where our DFT code's match a calculation with all the electrons."}, "notes": ["Sites are numbered by element in the order of the structure's list, and are given only where an element's atoms differ by 0.05 e or more.", "A Bader charge is not an oxidation state: in a salt it's usually smaller, and in an alloy it also counts how the atoms share the space.", "Our own script averages the atoms' charges, and gives any maximum of the density on a bond between two like atoms of a non-metal or metalloid to those atoms.", "The remaining notes are on the crystal's structure and ground state.", "The gap in r²SCAN+rVV10 is typically 20 to 30% too narrow, by our tests."], "caution": "The crystal's structure or ground state is in some doubt; see the notes after the results.", "values": {"mean_charges_e": {"Cs": 0.84, "Y": 1.98, "P": 0.85, "Se": -0.54, "S": -0.92}, "charges_of_unlike_sites_e": {"Se1": -0.28, "Se2": -0.6, "Se3": -0.6}, "mean_basin_volumes_Å3": {"Cs": 39.1, "Y": 15.3, "P": 13.5, "Se": 35.0, "S": 33.9}}, "structure": {"cell": {"a": 9.239, "b": 10.48, "c": 6.805, "beta": 97.09}, "sites": [["Cs", "2a", 0, 0, 0], ["Y", "2b", 0, 0.6429, 0.5], ["P", "4c", 0.1919, 0.2874, 0.6022], ["Se", "2b", 0, 0.1523, 0.5], ["Se", "4c", 0.1166, 0.4474, 0.7667], ["Se", "4c", 0.1752, 0.6652, 0.1855], ["S", "4c", 0.2035, 0.8242, 0.6348]], "relaxed_in": "r²SCAN+rVV10", "starting_structure": "a calculated one from the Open Quantum Materials Database"}, "ground_state": {"method": "r²SCAN+rVV10", "program": "our DFT code", "energy_above_hull_meV_per_atom": 38, "magnetic_order": "none"}, "notes_on_the_results": {"notes": ["The remaining notes are on the crystal's structure and ground state.", "The crystal's relaxation moved far from the starting structure."]}, "run_times": {"this_property": ["Our DFT code, r²SCAN+rVV10 single point with Bader charges (11 atoms, 120 k-points): 25 s on 16 vCPUs (Intel Xeon)."]}}